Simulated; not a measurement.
{"material": "amorphous SiO₂/largely crystalline HfO₂ with an oxide layer of 50% Ge and 50% Lu", "family": "dipole layers between amorphous silica and largely crystalline hafnia", "design": {"dopant": "Ge", "codopant": "Lu", "share": 50}, "added_cations_1e14_per_cm2": {"Ge": 3.63, "Lu": 3.63}, "method": "Learned potentials made this structure. NEP89 quenched the two films, and PET-MAD relaxed them, and then, with every mass set to 25 u, melted the middle of the stack at 5000 K, held it at 3200 K for 4.5 ps, cooled it to 1400 K in 9 ps and then to 100 K, and relaxed it. r²SCAN at 500 eV (PAW, Γ point, dipole correction) then relaxed it for up to 12 steps, towards 0.12 eV/Å. Atoms tagged 0 stayed where the potentials put them, and those tagged 2 moved as one body. The undoped stacks' and crystalline oxides' values were calculated beforehand in the DFT code, with the same PAW files. A threshold shift is the vacuum step of a blank, which is the same stack with a layer of HfO₂, less this stack's.", "check_against_measurements": "This method missed its check: for six elements, differences between mean shifts were 0.32 V off, where 0.25 was allowed and predicting no change gives 0.44. That supports a large change's direction, and not its size. The other quantities are unchecked. No measured shift was compared for Ge. No measured shift was compared for Lu.", "limits": "There is no silicon channel, gate metal or fixed charge, and the layer was put at the interface by hand. The potentials have no explicit long-range electrostatics. PET-MAD's energies favour large dipoles more than r²SCAN's do, so it probably exaggerates differences between layers. The slab's free faces can set its gap. The melt's height is fixed by an assumed volume for each oxide, which the added thickness mostly repeats.", "note": "This is one small glass. Its step scatters from glass to glass by 0.6 to 1.2 V, depending on the layer, so only the mean of many is a prediction. A state's shares are as the DFT code divides it among the atoms, and another division would give other shares.", "zero_of_the_shifts": "The blank only adds HfO₂ to HfO₂, which should shift nothing, yet its vacuum step lies 0.26 ± 0.05 V from that of the stack with no layer, for an unknown cause. So the zero of these shifts is unsure by about that much, and those from the blank were mostly more negative than the measured ones. This layer's mean shift is negative from the blank and positive from the stack with no layer, so the calculation doesn't show which way it moves a threshold.", "threshold_shift_of_all_cells_V": {"mean": -0.124, "standard_error": 0.075, "cells": 124, "mean_from_the_stack_with_no_layer": 0.142}, "r2SCAN": {"vacuum_step_hafnia_less_silica_eV": -0.736, "slab_gap_eV": 3.669, "highest_filled_state_shares": {"Si": 0.0, "O": 0.94, "Hf": 0.05, "Ge": 0.0, "Lu": 0.01}, "lowest_empty_state_shares": {"Si": 0.06, "O": 0.62, "Hf": 0.07, "Ge": 0.21, "Lu": 0.05}, "threshold_shift_V": -1.239, "largest_force_left_eV_per_angstrom": 0.101, "dopants": {"Ge": {"effective_coordination_number": 3.98, "oxygen_bond_angstrom": 1.74, "share_of_its_oxygens_on_Si": 0.71, "share_of_its_oxygens_on_Hf": 0.21}, "Lu": {"effective_coordination_number": 5.23, "oxygen_bond_angstrom": 2.197, "share_of_its_oxygens_on_Si": 0.39, "share_of_its_oxygens_on_Hf": 0.72}}, "Si_O_Si_bridges": 38, "oxygens_on_one_Si": 20, "O_O_bonds": 0}, "structure_from_the_learned_potentials": {"cell_angstrom": [10.5, 10.5, 29.0], "elements": "Si Si O O O Si O Si Si O O Si O O Si O O O O O O Si O O Si Si Si Si O O O Si O O O O Si O Si O O O O O Si O O O Si O O Si O Si O O Si O O O Si O Si O O O O O Si O Si O O O O Hf O Hf O Hf O O Hf O Hf Hf O O Hf O O O Hf O Hf O Hf O O O Hf O Hf O Hf Hf O Hf O O O O O O O O O O O O Hf O O O O Hf Hf O O Hf O O O Hf Hf Hf O Hf O O Hf O O O O O O Ge Ge O Lu O O O O Ge O O O Lu Lu Ge O O Lu O", "tags": "0110110001000111101101101011110110011101111111001001001110100000110001002121111122221222211212122111112211122121112121212212121212222122211122111111111111111111111111", "positions_angstrom": [[5.265, 9.789, 6.129], [7.559, 5.804, 9.153], [3.655, 5.452, 10.718], [4.364, 3.748, 6.534], [8.74, 5.52, 10.259], [10.463, 3.995, 13.174], [2.082, 4.79, 7.184], [4.171, 7.804, 8.142], [0.012, 1.104, 6.856], [2.816, 1.879, 11.938], [4.382, 6.175, 7.861], [0.307, 8.926, 5.864], [2.952, 1.602, 7.339], [8.285, 9.436, 15.629], [6.408, 7.411, 12.93], [10.309, 1.02, 15.608], [6.644, 7.06, 9.749], [5.263, 8.869, 7.506], [9.368, 2.849, 13.697], [7.369, 8.223, 11.936], [6.665, 4.502, 8.654], [3.578, 0.708, 11.148], [1.793, 2.926, 9.084], [0.81, 10.486, 5.967], [8.731, 7.978, 15.14], [8.231, 9.89, 6.101], [2.63, 6.692, 10.538], [7.481, 8.358, 10.336], [5.925, 6.008, 12.288], [10.483, 4.218, 11.542], [0.596, 0.721, 8.354], [3.725, 5.238, 16.508], [9.398, 3.395, 16.329], [3.448, 6.298, 5.493], [4.139, 8.991, 5.203], [5.038, 8.133, 13.451], [2.184, 1.896, 13.43], [7.391, 2.171, 10.046], [2.056, 1.378, 8.672], [3.585, 9.823, 11.911], [2.44, 7.304, 12.03], [4.233, 6.636, 15.919], [9.004, 8.297, 9.732], [4.021, 4.477, 13.082], [10.339, 5.099, 10.182], [3.385, 2.086, 14.556], [1.498, 8.148, 5.073], [10.365, 4.466, 8.66], [9.312, 2.216, 15.206], [6.758, 9.815, 5.442], [2.825, 8.132, 7.284], [6.212, 3.206, 9.536], [8.307, 6.558, 7.953], [2.994, 7.885, 5.676], [3.514, 7.79, 9.661], [2.871, 0.493, 9.721], [4.799, 4.945, 11.73], [8.932, 0.849, 6.492], [7.393, 7.294, 14.24], [9.318, 9.075, 5.175], [3.603, 5.219, 6.754], [0.397, 2.699, 6.745], [4.455, 2.186, 7.14], [5.073, 0.924, 6.303], [5.57, 3.816, 10.892], [1.122, 6.18, 10.12], [5.297, 2.321, 8.539], [10.45, 8.149, 7.282], [1.056, 3.74, 7.854], [6.851, 9.809, 9.987], [9.045, 8.014, 8.112], [8.076, 9.159, 7.534], [2.078, 5.66, 23.867], [4.784, 10.227, 17.863], [9.074, 5.66, 23.864], [6.91, 10.434, 16.662], [7.344, 4.25, 18.286], [3.698, 6.183, 19.872], [1.922, 7.238, 20.096], [5.618, 3.155, 18.714], [9.067, 2.85, 23.923], [2.073, 0.409, 23.873], [0.325, 1.701, 23.501], [0.329, 0.448, 21.918], [0.848, 9.862, 15.156], [9.081, 9.539, 22.404], [9.079, 0.411, 23.875], [0.324, 3.174, 22.115], [3.826, 6.95, 23.499], [10.346, 5.292, 14.071], [5.526, 7.025, 20.23], [5.576, 8.1, 23.927], [7.365, 5.784, 19.808], [5.572, 0.409, 23.86], [0.119, 0.492, 19.764], [7.334, 0.442, 21.917], [2.077, 4.287, 22.396], [9.084, 4.449, 20.236], [0.085, 4.652, 18.209], [3.74, 2.238, 18.545], [1.708, 8.564, 18.428], [5.562, 9.728, 20.287], [9.071, 4.285, 22.398], [7.312, 5.696, 21.917], [0.195, 6.04, 19.737], [5.725, 8.374, 18.685], [8.989, 6.958, 19.774], [5.569, 4.289, 22.4], [2.078, 2.852, 23.924], [9.032, 9.856, 20.407], [2.076, 8.102, 23.925], [7.404, 9.566, 18.409], [2.177, 10.172, 19.973], [2.148, 9.572, 16.678], [7.33, 8.42, 22.115], [6.046, 8.441, 16.52], [5.571, 5.658, 23.878], [7.049, 1.647, 17.933], [3.814, 0.44, 21.912], [7.369, 0.532, 12.537], [5.577, 9.531, 22.396], [5.569, 2.85, 23.924], [2.596, 8.738, 14.399], [3.827, 8.416, 22.107], [8.924, 1.784, 19.834], [3.821, 1.7, 23.493], [4.06, 0.541, 19.636], [3.823, 3.164, 22.099], [5.562, 4.446, 20.242], [7.325, 6.949, 23.501], [0.329, 8.42, 22.105], [0.33, 5.697, 21.912], [7.319, 3.17, 22.105], [9.154, 3.23, 18.465], [0.329, 6.953, 23.495], [2.078, 9.538, 22.398], [3.83, 5.693, 21.916], [7.392, 0.492, 19.831], [5.687, 1.758, 20.119], [3.753, 7.812, 18.367], [7.322, 1.703, 23.496], [9.081, 8.1, 23.927], [2.22, 4.707, 16.351], [0.553, 2.106, 18.611], [6.022, 2.763, 13.645], [1.464, 0.496, 13.661], [8.714, 6.72, 16.172], [4.531, 3.357, 14.3], [6.621, 1.168, 13.977], [10.246, 8.242, 14.635], [2.036, 3.535, 18.312], [0.113, 9.705, 18.334], [6.71, 6.684, 18.139], [5.594, 0.179, 15.005], [0.782, 6.967, 17.777], [3.362, 8.458, 12.9], [2.157, 4.624, 20.141], [4.079, 4.962, 18.112], [1.35, 3.242, 13.55], [4.066, 8.916, 15.976], [0.077, 5.559, 16.16], [6.762, 0.776, 10.902], [5.097, 1.191, 11.05], [7.798, 1.5, 15.273], [6.529, 6.368, 16.167], [4.898, 4.203, 15.827]]}, "structure_after_r2SCAN": {"cell_angstrom": [10.5, 10.5, 29.0], "elements": "Si Si O O O Si O Si Si O O Si O O Si O O O O O O Si O O Si Si Si Si O O O Si O O O O Si O Si O O O O O Si O O O Si O O Si O Si O O Si O O O Si O Si O O O O O Si O Si O O O O Hf O Hf O Hf O O Hf O Hf Hf O O Hf O O O Hf O Hf O Hf O O O Hf O Hf O Hf Hf O Hf O O O O O O O O O O O O Hf O O O O Hf Hf O O Hf O O O Hf Hf Hf O Hf O O Hf O O O O O O Ge Ge O Lu O O O O Ge O O O Lu Lu Ge O O Lu O", "tags": "0110110001000111101101101011110110011101111111001001001110100000110001002121111122221222211212122111112211122121112121212212121212222122211122111111111111111111111111", "positions_angstrom": [[5.265, 9.789, 6.129], [7.55, 5.807, 9.152], [3.641, 5.544, 10.858], [4.364, 3.748, 6.534], [8.731, 5.519, 10.251], [10.403, 3.931, 13.202], [2.082, 4.79, 7.184], [4.171, 7.804, 8.142], [0.012, 1.104, 6.856], [2.814, 1.862, 11.907], [4.382, 6.175, 7.861], [0.307, 8.926, 5.864], [2.952, 1.602, 7.339], [8.213, 9.302, 15.767], [6.411, 7.334, 12.928], [10.287, 0.938, 15.566], [6.639, 7.073, 9.736], [5.263, 8.869, 7.506], [9.3, 2.79, 13.73], [7.378, 8.163, 11.948], [6.665, 4.502, 8.654], [3.607, 0.713, 11.124], [1.799, 2.927, 9.08], [0.81, 10.486, 5.967], [8.67, 7.887, 15.175], [8.231, 9.89, 6.101], [2.599, 6.744, 10.571], [7.49, 8.352, 10.355], [6.01, 5.896, 12.307], [10.42, 4.209, 11.569], [0.596, 0.721, 8.354], [3.602, 5.04, 16.597], [9.286, 3.257, 16.39], [3.448, 6.298, 5.493], [4.139, 8.991, 5.203], [5.001, 7.988, 13.398], [2.106, 1.807, 13.365], [7.391, 2.196, 10.08], [2.056, 1.378, 8.672], [3.795, 9.869, 11.95], [2.334, 7.494, 11.982], [4.098, 6.439, 15.991], [9.008, 8.293, 9.731], [4.035, 4.44, 13.144], [10.326, 5.086, 10.2], [3.289, 1.958, 14.516], [1.498, 8.148, 5.073], [10.365, 4.466, 8.66], [9.24, 2.115, 15.224], [6.758, 9.815, 5.442], [2.825, 8.132, 7.284], [6.199, 3.208, 9.548], [8.307, 6.558, 7.953], [2.994, 7.885, 5.676], [3.51, 7.797, 9.652], [2.847, 0.469, 9.723], [4.796, 4.923, 11.788], [8.932, 0.849, 6.492], [7.342, 7.246, 14.269], [9.318, 9.075, 5.175], [3.603, 5.219, 6.754], [0.397, 2.699, 6.745], [4.455, 2.186, 7.14], [5.073, 0.924, 6.303], [5.493, 3.816, 10.865], [1.117, 6.158, 10.147], [5.297, 2.321, 8.539], [10.45, 8.149, 7.282], [1.056, 3.74, 7.854], [6.884, 9.815, 10.023], [9.045, 8.014, 8.112], [8.076, 9.159, 7.534], [1.897, 5.468, 23.968], [4.578, 10.035, 17.956], [8.893, 5.468, 23.965], [6.783, 10.28, 16.736], [7.178, 4.056, 18.394], [3.51, 6.006, 19.973], [1.745, 7.062, 20.186], [5.444, 2.97, 18.82], [8.886, 2.659, 24.024], [1.892, 0.218, 23.974], [0.144, 1.51, 23.602], [0.148, 0.256, 22.018], [0.782, 9.779, 15.074], [8.899, 9.347, 22.505], [8.898, 0.22, 23.976], [0.143, 2.983, 22.216], [3.645, 6.758, 23.6], [10.304, 5.195, 14.149], [5.351, 6.829, 20.293], [5.394, 7.908, 24.027], [7.188, 5.593, 19.898], [5.39, 0.218, 23.961], [-0.058, 0.31, 19.881], [7.152, 0.251, 22.018], [1.896, 4.096, 22.497], [8.912, 4.247, 20.332], [-0.077, 4.457, 18.32], [3.561, 2.052, 18.661], [1.499, 8.386, 18.504], [5.381, 9.532, 20.378], [8.89, 4.093, 22.498], [7.131, 5.504, 22.018], [0.02, 5.85, 19.849], [5.559, 8.192, 18.775], [8.816, 6.758, 19.905], [5.388, 4.098, 22.501], [1.897, 2.66, 24.025], [8.846, 9.679, 20.508], [1.895, 7.91, 24.026], [7.21, 9.395, 18.491], [2.002, 9.981, 20.067], [1.886, 9.337, 16.708], [7.149, 8.229, 22.215], [5.9, 8.303, 16.578], [5.39, 5.466, 23.979], [6.885, 1.469, 18.002], [3.633, 0.249, 22.013], [7.299, 0.486, 12.569], [5.396, 9.34, 22.497], [5.387, 2.658, 24.025], [2.619, 8.781, 14.401], [3.646, 8.225, 22.208], [8.741, 1.599, 19.922], [3.64, 1.509, 23.594], [3.883, 0.354, 19.735], [3.642, 2.972, 22.2], [5.395, 4.253, 20.341], [7.144, 6.758, 23.602], [0.148, 8.229, 22.205], [0.149, 5.506, 22.013], [7.137, 2.978, 22.206], [8.981, 3.04, 18.57], [0.148, 6.762, 23.596], [1.896, 9.346, 22.499], [3.649, 5.502, 22.016], [7.221, 0.3, 19.931], [5.519, 1.564, 20.207], [3.577, 7.633, 18.414], [7.14, 1.512, 23.596], [8.9, 7.908, 24.028], [2.087, 4.522, 16.443], [0.383, 1.917, 18.715], [5.944, 2.643, 13.698], [1.365, 0.409, 13.529], [8.646, 6.612, 16.186], [4.443, 3.236, 14.325], [6.547, 1.05, 14.044], [10.131, 8.213, 14.564], [1.867, 3.348, 18.408], [-0.083, 9.516, 18.468], [6.588, 6.52, 18.204], [5.527, 0.05, 15.053], [0.6, 6.771, 17.876], [3.381, 8.512, 12.896], [1.993, 4.439, 20.235], [3.936, 4.783, 18.203], [1.295, 3.164, 13.508], [3.863, 8.68, 16.164], [-0.063, 5.35, 16.277], [6.76, 0.79, 10.928], [5.099, 1.24, 10.933], [7.748, 1.372, 15.313], [6.439, 6.284, 16.217], [4.744, 3.991, 15.907]]}, "run_times": ["melt and quench of 2 cells with the learned potential PET-MAD, 64 runs (166 atoms): 2,081 to 5,269 s each on 4 vCPUs (AMD EPYC, Intel Xeon).", "r²SCAN relaxation, 128 runs (166 atoms): 111 to 739 s each on 16 vCPUs (AMD EPYC, Intel Xeon).", "HSE06 single point, 4 runs (166 atoms): 415 to 2,049 s each on 16 vCPUs (AMD EPYC, Intel Xeon)."]}